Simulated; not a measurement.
{"formula": "Sc6O2N", "space_group": "R-3", "property": "band gap", "method": {"name": "HSE06, without phonons or spin–orbit coupling", "program": "dft", "known_error": "In our tests HSE06 left no gap in two magnets that are measured to have one of about 1 eV or more."}, "notes": ["The calculation keeps the crystal's symmetry, so it could miss a gap that needs orbitals or charges to order, or atoms to pair."], "caution": "The crystal's structure or ground state is in some doubt; see the notes after the results.", "values": {"band_gap_eV": 0.0, "sizes_of_the_largest_moments_within_atomic_spheres_μB": {"Sc": 0.15}}, "structure": {"cell": {"a": 5.559, "c": 15.983}, "sites": [["Sc", "18f", 0.0098, 0.3555, 0.5837], ["O", "6c", 0, 0, 0.1726], ["N", "3a", 0, 0, 0]], "relaxed_in": "r²SCAN", "starting_structure": "a calculated one from the Alexandria database"}, "ground_state": {"method": "r²SCAN", "program": "dft", "energy_above_hull_meV_per_atom": 101, "band_gap_eV": 0.0, "magnetic_order": "antiferromagnetic"}, "notes_on_the_results": {"notes": ["The remaining notes are on the crystal's structure and ground state.", "Only some starts reach its moments, and DFT often gives such a metal moments that the real one lacks, so this one's may not be real."]}, "run_times": {"this_property": ["HSE06 single point with band energies (9 atoms, 100 k-points, bands at 6 k-points, spin-polarised): 1.8 min on 16 vCPUs (Intel Xeon)."]}}